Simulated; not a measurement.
{"formula": "Ba8RhPd5", "space_group": "I-4", "property": "vacancy", "of": {"defect": "Ba vacancy", "site": ["Ba", "8g", 0.0637, 0.1855, 0.3097], "charge": 0}, "method": {"name": "r²SCAN supercell, relaxed in a fixed cell", "program": "dft", "known_error": "In 25 pure metals the vacancy's energy was 0.3 eV from the measured one on average and up to 1.1 eV off; no alloy or metallic compound was checked, and of magnetic compounds only two oxides, whose O vacancies were 0.3 and 0.9 eV too high."}, "notes": ["It is in a supercell of 56 atoms that repeats every 13.7 Å.", "In the compound the chemical potential of Ba is at most its element's, and wherever it is lower, the vacancy costs less by as much.", "An element's sites are numbered in the order in which the structure lists them."], "structure": {"cell": {"a": 9.717, "c": 9.823}, "sites": [["Ba", "8g", 0.0588, 0.3047, 0.9391], ["Ba", "8g", 0.0637, 0.1855, 0.3097], ["Rh", "2a", 0, 0, 0], ["Pd", "2c", 0, 0.5, 0.25], ["Pd", "8g", 0.1222, 0.2473, 0.624]], "relaxed_in": "r²SCAN", "starting_structure": "a calculated one from the Alexandria database"}, "values": {"formation_energy_with_its_atom_put_in_its_element_eV": 1.47, "the_same_with_no_atom_moved_eV": 2.53, "element_as": "bcc Ba (space group Im-3m)", "change_of_net_moment_muB": 0.0}, "ground_state": {"method": "r²SCAN", "program": "dft", "energy_above_hull_meV_per_atom": 33, "magnetic_order": "none"}, "notes_on_the_results": {"notes": ["Of the sites that DFT relaxed, the cheapest is Ba2.", "Relaxing moves the nearest atoms: 5 Pd by between 0.96 Å inwards and 0.36 Å outwards; 1 Rh by 0.31 Å outwards. The distances that shorten by 0.4 Å or more, to under 3.6 Å, are 3 Pd–Pd from 4.55 to 2.82 Å. Further out, 2 Ba move by 0.8 Å.", "One Ba lies 9.7 Å away, about as far as the supercell reaches, yet its bond to one Rh, which is 7.0 Å from the defect, goes from 3.59 to 3.84 Å. So the distortion may be that of the defect and its copies together, and a lone one's may differ. A learned potential (PET-OMat) gave DFT its first guesses, and found no other low minimum by pushing the atoms around this vacancy. Also relaxed: Ba1 from a pushed guess, 0.01 eV higher (its largest move is Ba's 2.70 Å and its shortest new contact is Pd–Pd at 2.79 Å); Ba2 from the undistorted crystal, 0.31 eV higher (its largest move is Ba's 0.64 Å); Ba1 from its first guess, 0.45 eV higher (its largest move is Ba's 0.73 Å). Part of that comparison is only on the relaxation's coarser k-points."]}, "run_times": {"this_property": ["The learned potential PET-OMat, relaxations of a supercell with a vacancy (55 atoms, 2 defect positions): 48 s on 16 vCPUs (Intel Xeon).", "r²SCAN relaxation in a fixed cell, 6 runs (2×2×2 k-mesh): from 59 s (55 atoms, 6 steps) to 88 s (55 atoms, 5 steps) on 16 vCPUs, summing to 7.3 min.", "r²SCAN single point, 15 runs: from 18 s (14 atoms, 300 k-points) to 4.5 min (55 atoms, 75 k-points) on 16 vCPUs, summing to 26 min.", "r²SCAN single point (14 atoms, 32 k-points): 10 s on 4 vCPUs (AMD EPYC).", "Together these used 9.1 vCPU-hours.", "Its runs, timed or not, include those on the perfect crystal, but not any shared ones behind its element's energy."]}}